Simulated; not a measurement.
{"material": "AlN with Ga on 16.7% of the cation sites and Lu on 16.7% of the cation sites, stress-free", "series": ["AlN with 8 Ga on cation sites and 8 X on cation sites, in a cell of 48 formula units, stress-free: the element X changes", "AlN with n Ga on cation sites and n Lu on cation sites, in a cell of 48 formula units, stress-free: the number n changes"], "method": "Plane-wave PAW DFT in our DFT code, with static nuclei, in a neutral periodic cell of 48 formula units, Al32Ga8Lu8N48. Structures were searched with the learned potential PET-MAD, which also proposed the steps, and relaxed on r²SCAN+rVV10's forces at the k-point (¼, ¼, ¼). Values in r²SCAN, PBEsol and LDA are each relaxed again in that functional, on its own lattice, and HSE06's are single points on the r²SCAN+rVV10 structures. Energies, gaps and charges are taken on four k-points that include Γ, after a search for lower electronic states, which also tries spin in the main method, and in the others if the gap is narrow. A gap is between the last filled and the first empty level there, a defect's included. The smooth cutoff is centred at 570 eV, or 510 eV in HSE06. The cell's size and c/a are free, and it keeps its hexagonal or cubic shape. The cations are in one fixed quasi-random arrangement. Coordinations are Hoppe's effective ones, with their weighted bond lengths. The layered structure is the wurtzite's own cell, relaxed with each column's mean buckling held at zero, so it needn't be a minimum. Rock salt and zinc blende have a quasi-random arrangement of their own. Two cells' levels are lined up by the mean electrostatic potential at their N atoms. There is no vibrational, surface or interface energy.", "known_errors": ["The checks against measurements give mean differences, for r²SCAN+rVV10 unless another method is named. Our marks were set beforehand. A value's is in brackets, and changes between compositions or stresses have to be within 50% of their size, with 80% going the right way.", "The lattice constant a, against AlScN and GaScN films: 0.8% off on 13 values (mark 1%); the changes are 31% off; 9 of 9 go the right way. This met our marks.", "The ratio c/a, against AlScN, AlBN, GaScN and ZnMgO films: 0.9% off on 20 values (mark 1.5%); the changes are 33% off; 12 of 12 go the right way. This met our marks.", "The HSE06 gap, against AlScN, AlBN, AlYN and ZnMgO films: 12% off on 13 values (mark 10%); the changes are 39% off; 7 of 8 go the right way. This missed our marks.", "The dopant's share past which rock salt is lower than wurtzite, against where it first appears in films: 33% off on 4 values (mark 25%). This missed our marks. It's 49% against 35 to 40% in AlScN, 37% against 58% in ZnMgO, and 19% against 30% in AlCrN.", "Other dopants weren't checked, nor the effects of vacancies or strain.", "VASP's r²SCAN+rVV10 differs by 1% on 7 energies (of 339 meV per formula unit on average).", "In undoped crystals, on 33 energies (of 350 meV per formula unit on average), the differences from the RPA are 3% for r²SCAN+rVV10, 5% for r²SCAN, 9% for PBEsol, 6% for LDA and 4% for HSE06.", "A doped cell's stress-free phases are searched twice, the second time harder. So a lower form may remain.", "Another quasi-random arrangement of the dopants changed 36 energies between phases by 5% on average, and 27 meV per formula unit at most."], "energy_over_the_wurtzite_phase_meV_per_formula_unit": {"layered hexagonal (held flat)": {"r²SCAN+rVV10": 237.1, "r²SCAN": 247.2, "PBEsol": 200.7, "LDA": 200.6, "HSE06": 239.2, "methods_agree_on_the_sign": "yes"}, "rock salt": {"r²SCAN+rVV10": 362.3, "r²SCAN": 409.1, "PBEsol": 282.3, "LDA": 274.6, "HSE06": 378.3, "methods_agree_on_the_sign": "yes"}, "zinc blende": {"r²SCAN+rVV10": 52.6, "r²SCAN": 52.5, "PBEsol": 48.8, "LDA": 49.4, "HSE06": 57.7, "methods_agree_on_the_sign": "yes"}}, "lowest_of_these": {"r²SCAN+rVV10": "wurtzite", "r²SCAN": "wurtzite", "PBEsol": "wurtzite", "LDA": "wurtzite", "HSE06": "wurtzite"}, "changes": {"from": "AlN, stress-free", "the layered hexagonal (held flat) phase's energy over the wurtzite phase's, in meV per formula unit": {"r²SCAN+rVV10": 19.7, "r²SCAN": 19.8, "PBEsol": 16.0, "LDA": 19.4, "HSE06": 23.3, "methods_agree_on_the_sign": "yes"}, "the rock salt phase's energy over the wurtzite phase's, in meV per formula unit": {"r²SCAN+rVV10": 61.4, "r²SCAN": 66.9, "PBEsol": 73.6, "LDA": 80.6, "HSE06": 87.9, "methods_agree_on_the_sign": "yes"}, "the zinc blende phase's energy over the wurtzite phase's, in meV per formula unit": {"r²SCAN+rVV10": 4.7, "r²SCAN": 4.2, "PBEsol": 4.3, "LDA": 4.3, "HSE06": 5.4, "methods_agree_on_the_sign": "yes"}, "the wurtzite phase's gap, in eV": {"r²SCAN+rVV10": -1.28, "r²SCAN": -1.28, "PBEsol": -1.09, "LDA": -1.17, "HSE06": -1.22, "methods_agree_on_the_sign": "yes"}, "the wurtzite phase's last filled and first empty levels, in eV": {"HSE06": [0.33, -0.89]}}, "phases": {"wurtzite": {"search": "PET-MAD relaxed 51 starts, of which 51 kept this phase, and r²SCAN+rVV10 refined 2.", "r²SCAN+rVV10": {"a_A": 3.218, "c_A": 5.09, "c_over_a": 1.582, "mean_u": 0.3849, "least_and_most_buckling_of_a_column_A": [0.31, 0.68], "volume_per_cation_site_A3": 22.82, "by_element": {"Al": {"coordination": 4.0, "bond_A": 1.905, "bader_charge_e": 2.49}, "Ga": {"coordination": 4.0, "bond_A": 1.96, "bader_charge_e": 1.63}, "Lu": {"coordination": 4.0, "bond_A": 2.145, "bader_charge_e": 1.93}, "N": {"coordination": 3.8, "bond_A": 1.933, "bader_charge_e": -2.26}}}, "r²SCAN": {"a_A": 3.223, "c_A": 5.1}, "PBEsol": {"a_A": 3.224, "c_A": 5.095}, "LDA": {"a_A": 3.197, "c_A": 5.051}, "gap_eV": {"r²SCAN+rVV10": 3.61, "r²SCAN": 3.62, "PBEsol": 3.02, "LDA": 3.25, "HSE06": 4.41}}, "layered hexagonal (held flat)": {"r²SCAN+rVV10": {"a_A": 3.393, "c_A": 4.367, "c_over_a": 1.287, "mean_u": 0.5, "least_and_most_buckling_of_a_column_A": [0.0, 0.0], "volume_per_cation_site_A3": 21.77, "by_element": {"Al": {"coordination": 4.4, "bond_A": 1.959, "bader_charge_e": 2.51}, "Ga": {"coordination": 4.3, "bond_A": 2.002, "bader_charge_e": 1.68}, "Lu": {"coordination": 4.8, "bond_A": 2.172, "bader_charge_e": 1.93}, "N": {"coordination": 4.3, "bond_A": 1.99, "bader_charge_e": -2.27}}}, "r²SCAN": {"a_A": 3.397, "c_A": 4.379}, "PBEsol": {"a_A": 3.402, "c_A": 4.361}, "LDA": {"a_A": 3.376, "c_A": 4.318}, "gap_eV": {"r²SCAN+rVV10": 2.62, "r²SCAN": 2.63, "PBEsol": 2.1, "LDA": 2.3, "HSE06": 3.4}, "last_filled_and_first_empty_levels'_shifts_from_the_wurtzite_phase_eV": {"HSE06": [1.09, 0.09]}}, "rock salt": {"search": "PET-MAD relaxed 51 starts, of which 51 kept this phase, and r²SCAN+rVV10 refined 2.", "r²SCAN+rVV10": {"a_A": 4.215, "volume_per_cation_site_A3": 18.72, "by_element": {"Al": {"coordination": 5.7, "bond_A": 2.058, "bader_charge_e": 2.52}, "Lu": {"coordination": 5.9, "bond_A": 2.229, "bader_charge_e": 1.96}, "Ga": {"coordination": 5.6, "bond_A": 2.098, "bader_charge_e": 1.71}, "N": {"coordination": 5.6, "bond_A": 2.085, "bader_charge_e": -2.29}}}, "r²SCAN": {"a_A": 4.222}, "PBEsol": {"a_A": 4.22}, "LDA": {"a_A": 4.184}, "gap_eV": {"r²SCAN+rVV10": 3.14, "r²SCAN": 3.18, "PBEsol": 2.6, "LDA": 2.54, "HSE06": 3.94}, "last_filled_and_first_empty_levels'_shifts_from_the_wurtzite_phase_eV": {"HSE06": [0.77, 0.31]}}, "zinc blende": {"search": "PET-MAD relaxed 51 starts, of which 51 kept this phase, and r²SCAN+rVV10 refined 2.", "r²SCAN+rVV10": {"a_A": 4.505, "volume_per_cation_site_A3": 22.86, "by_element": {"Al": {"coordination": 4.0, "bond_A": 1.904, "bader_charge_e": 2.49}, "Lu": {"coordination": 4.0, "bond_A": 2.146, "bader_charge_e": 1.91}, "Ga": {"coordination": 4.0, "bond_A": 1.964, "bader_charge_e": 1.6}, "N": {"coordination": 3.8, "bond_A": 1.934, "bader_charge_e": -2.24}}}, "r²SCAN": {"a_A": 4.513}, "PBEsol": {"a_A": 4.512}, "LDA": {"a_A": 4.474}, "gap_eV": {"r²SCAN+rVV10": 3.48, "r²SCAN": 3.52, "PBEsol": 2.94, "LDA": 2.97, "HSE06": 4.22}, "last_filled_and_first_empty_levels'_shifts_from_the_wurtzite_phase_eV": {"HSE06": [-0.12, -0.32]}}}, "r²SCAN+rVV10_structure_of_the_wurtzite_phase": {"cell_A": [[9.653, 0.0, 0.0], [0.0, 11.147, 0.0], [0.0, 0.0, 10.179]], "fractional_positions": {"Al": "0.9963 0.0104 0.9995; 0.1661 0.2437 0.9995; 0.9980 0.1622 0.2496; 0.9951 0.0079 0.5010; 0.1586 0.2463 0.4994; 0.9987 0.1672 0.7506; 0.1696 0.4105 0.7511; 0.9986 0.6719 0.2585; 0.1633 0.9313 0.2535; 0.9924 0.4950 0.5107; 0.9929 0.6689 0.7472; 0.1640 0.9266 0.7518; 0.3326 0.1676 0.2557; 0.5056 0.4024 0.2520; 0.5094 0.2457 0.4985; 0.3382 0.4907 0.9998; 0.5038 0.7552 0.9940; 0.5006 0.9252 0.2517; 0.5063 0.7553 0.5090; 0.5011 0.9190 0.7486; 0.8314 0.2405 0.9954; 0.6706 0.1581 0.2563; 0.6711 0.9973 0.5001; 0.8324 0.2471 0.5062; 0.6723 0.1597 0.7451; 0.8266 0.4105 0.7478; 0.6605 0.5020 0.9923; 0.8396 0.9206 0.2509; 0.6712 0.5001 0.5101; 0.8297 0.7507 0.5062; 0.6685 0.6696 0.7505; 0.8341 0.9187 0.7487", "Ga": "0.1641 0.4082 0.2504; 0.3332 0.0022 0.0023; 0.3371 0.0080 0.4999; 0.3304 0.1656 0.7467; 0.5020 0.4178 0.7494; 0.3357 0.6665 0.7606; 0.6691 0.9954 0.0015; 0.8291 0.7572 0.9985", "Lu": "0.9983 0.4929 0.9839; 0.1558 0.7604 0.9960; 0.1649 0.7596 0.4966; 0.5061 0.2484 0.9963; 0.3359 0.6651 0.2325; 0.3374 0.4922 0.4930; 0.8344 0.4114 0.2524; 0.6674 0.6711 0.2486", "N": "0.9992 0.0039 0.1880; 0.1632 0.2403 0.1897; 0.9932 0.1683 0.4392; 0.1433 0.4066 0.4425; 0.9976 0.0033 0.6891; 0.1607 0.2492 0.6864; 0.9992 0.1719 0.9382; 0.1874 0.4014 0.9354; 0.0147 0.5145 0.1933; 0.1512 0.7672 0.2166; 0.9803 0.6559 0.4458; 0.1619 0.9448 0.4376; 0.9998 0.4974 0.7037; 0.1631 0.7559 0.7156; 0.9793 0.6715 0.9265; 0.1594 0.9415 0.9349; 0.3335 0.0049 0.1977; 0.5048 0.2380 0.2093; 0.3340 0.1779 0.4439; 0.5274 0.4051 0.4378; 0.3342 0.9965 0.6913; 0.5064 0.2461 0.6904; 0.3205 0.1624 0.9369; 0.5008 0.4306 0.9352; 0.3399 0.4715 0.1907; 0.5030 0.7754 0.1752; 0.3539 0.6759 0.4418; 0.5064 0.9183 0.4412; 0.3283 0.4995 0.7020; 0.5028 0.7536 0.6974; 0.3446 0.6588 0.9595; 0.4986 0.9167 0.9346; 0.6700 0.9978 0.1970; 0.8323 0.2297 0.1834; 0.6727 0.1606 0.4452; 0.8308 0.4131 0.4656; 0.6677 0.9964 0.6875; 0.8338 0.2461 0.6917; 0.6836 0.1530 0.9284; 0.8086 0.4013 0.9366; 0.6500 0.4911 0.1768; 0.8506 0.7617 0.1895; 0.6665 0.6673 0.4622; 0.8369 0.9153 0.4416; 0.6700 0.5043 0.6953; 0.8320 0.7543 0.6918; 0.6642 0.6690 0.9407; 0.8389 0.9217 0.9365"}}, "run_times": ["one phase's search with PET-MAD, and its r²SCAN+rVV10 relaxations in our DFT code, 6 runs (96 atoms): 91 to 247 s each on 8 vCPUs (AMD EPYC 9755, Intel Xeon).", "one route's r²SCAN+rVV10 relaxations and elastic bands in our DFT code, with starts and steps from PET-MAD (96 atoms): 745 s on 8 vCPUs (AMD EPYC 9755).", "r²SCAN+rVV10 single points in our DFT code, with a search for lower electronic states and Bader charges (96 atoms): 482 s on 8 vCPUs (AMD EPYC 9755).", "the phases, bands and saddle relaxed again in r²SCAN, in our DFT code, with steps from PET-MAD (96 atoms): 514 s on 8 vCPUs (AMD EPYC 9755).", "r²SCAN single points in our DFT code, with a search for lower electronic states (96 atoms): 123 s on 8 vCPUs (AMD EPYC 9755).", "the phases, bands and saddle relaxed again in PBEsol, in our DFT code, with steps from PET-MAD (96 atoms): 471 s on 8 vCPUs (Intel Xeon 6975P-C).", "PBEsol single points in our DFT code, with a search for lower electronic states (96 atoms): 76 s on 8 vCPUs (AMD EPYC 9755).", "the phases, bands and saddle relaxed again in LDA, in our DFT code, with steps from PET-MAD (96 atoms): 392 s on 8 vCPUs (AMD EPYC 9755).", "LDA single points in our DFT code, with a search for lower electronic states (96 atoms): 72 s on 8 vCPUs (AMD EPYC 9755).", "HSE06 single points in our DFT code, with a search for lower electronic states (96 atoms): 47 s on one H100."]}